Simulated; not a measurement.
{"formula": "K2Sr2NpO6", "space_group": "C2/m", "property": "relaxed structure and formation energy", "method": {"name": "r²SCAN", "program": "dft", "known_error": "On compounds of Pa to Cm in our tests, with or without rVV10, it missed over 50 measured formation enthalpies by 0.07 to 0.08 eV per atom and 147 volumes by 2.2% on average."}, "notes": ["A learned potential took the relaxation's first steps, and DFT finished it. No distortion of lower symmetry was looked for, except any that an order of spins or orbitals brings, so the crystal may be unstable against one.", "The values with spin–orbit coupling rest on a further run, with no atom moved and the spins started along c. All the others leave it out. With Pa to Cm we haven't tested the coupling's effect on the formation energy against measurement, and it can differ much between functionals and between programs.", "The hull is built from a list of measured and predicted phases of these elements, in the same method. Most of those were relaxed by a learned potential and then loosely by DFT, which in a few left the potential's cell as it was.", "In our tests the cohesive energies of Th to Cm missed by up to 1 eV per atom.", "A label such as O1 counts that element's sites, in the structure's order.", "The formation energy is relative to bcc K, fcc Sr (ferromagnetic in r²SCAN, unlike the real metal; the moments lower that metal by about 8 meV per Sr atom), α-Np and O₂ molecules.", "Our list of phases has no other structure of this formula, so none was compared.", "A partly filled 5f shell has several states in r²SCAN, and a calculation can end in one that is up to 0.1 eV per atom above the lowest, with another gap and another ranking of the magnetic orders.", "The moments on neptunium are the spins alone, without the orbital moment, which opposes the spin and is usually as large or larger. The real moments on neptunium, and their order, may be quite different, or they may vanish.", "Neptunium has no stable isotope, so this crystal is radioactive.", "With spin–orbit coupling a gap in r²SCAN is usually too narrow, so it needn't be nearer the real one than the gap without.", "r²SCAN can choose the wrong magnetic order, or give one to a crystal that really has none."], "caution": "Some of these results are doubtful; see the notes after them.", "structure": {"cell": {"a": 6.314, "b": 10.595, "c": 6.558, "beta": 107.85}, "sites": [["K", "4g", 0, 0.1675, 0], ["Sr", "4h", 0, 0.3375, 0.5], ["Np", "2c", 0, 0, 0.5], ["O", "4i", 0.2131, 0, 0.3154], ["O", "8j", 0.1949, 0.1457, 0.6787]], "relaxed_in": "r²SCAN", "before_relaxation": {"source": "a calculated one from the Alexandria database", "space_group": "C2/m", "cell": {"a": 6.355, "b": 10.695, "c": 6.645, "beta": 107.27}, "sites": [["K", "4g", 0, 0.1647, 0], ["Sr", "4h", 0, 0.337, 0.5], ["Np", "2c", 0, 0, 0.5], ["O", "4i", 0.2156, 0, 0.317], ["O", "8j", 0.1928, 0.1452, 0.6773]]}}, "values": {"formation_energy_eV_per_atom": -2.805, "energy_above_hull_meV_per_atom": 25, "cohesive_energy_eV_per_atom": 5.23, "band_gap_eV": 2.25, "gap_is_direct": true, "least_direct_gap_eV": 2.25, "density_g_per_cm3": 4.66, "volume_Å3_per_atom": 18.98, "magnetic_order": "ferromagnetic", "kind_of_order_is_decided_in_this_method": false, "net_moment_μB_per_formula_unit": 1.0, "formation_energy_with_spin_orbit_eV_per_atom": -2.832, "band_gap_with_spin_orbit_eV": 1.92, "dimensions_of_bonding": 3, "is_polar": false, "nearest_neighbours_Å": {"Np–O": 2.07, "Sr–O": 2.48, "K–O": 2.74}, "neighbours": {"K": "6 O (2 at 2.74, 2 at 2.76 and 2 at 3.10 Å)", "Sr": "6 O (2 at 2.48, 2 at 2.52 and 2 at 2.55 Å)", "Np": "6 O (2 at 2.07 and 4 at 2.09 Å) [NpO₆ octahedron, angles 85 to 95°]", "O1": "1 Np at 2.07 Å, 2 Sr at 2.52 Å and 2 K at 2.74 Å", "O2": "1 Np at 2.09 Å, 2 Sr at 2.48 and 2.55 Å and 2 K at 2.76 and 3.10 Å"}, "shortest_distances_of_other_pairs_Å": {"Sr–Sr": 3.44, "K–K": 3.55, "Sr–Np": 3.58, "K–Np": 3.73, "K–Sr": 3.74}, "lowest_mixture_of_other_formulas": [{"formula": "K4NpO5", "space_group": "P-1", "share_of_atoms": 0.455, "formation_energy_eV_per_atom": -2.373, "structure_is_by_analogy": true}, {"formula": "Sr3NpO6", "space_group": "R-3", "share_of_atoms": 0.455, "formation_energy_eV_per_atom": -3.258, "structure_is_from": "Alexandria"}, {"formula": "SrO", "space_group": "Fm-3m", "share_of_atoms": 0.091, "formation_energy_eV_per_atom": -2.976, "structure_is_from": "the Materials Project"}], "energy_above_that_mixture_meV_per_atom": 25}, "notes_on_the_results": {"notes": ["The lowest orders that were compared lie within 1 meV per magnetic atom of each other, so in this method the crystal would order only below about 10 K, if at all, unless other pairs of spins couple more strongly.", "Through its 6 O, Sr shares edges with 3 Sr and 3 Np. Through its 6 O, Np shares edges with 6 Sr. That count leaves out K.", "The magnetic order is undecided, since the lowest states are too close to rank with confidence.", "The band gap is direct, at the zone-boundary point k = (0, 1, 0). Both edges of the gap belong to the majority spin. The valence bands are as high at Γ, to within 0.01 eV. r²SCAN puts the filled 5f levels of neptunium too high and the empty ones too low, so the real gap may be much wider than r²SCAN's, as it was by 1.5 to 2 eV in our tests of three dioxides. Here k is in the reciprocal axes of the conventional cell."]}, "run_times": {"relaxation_and_ground_state": ["The learned potential PET-OMat, first guess at the structure, which DFT may not use (11 atoms): 7 s on 4 vCPUs (Intel Xeon).", "r²SCAN single point, 10 runs: from 4 s (11 atoms, 30 k-points, light settings) to 52 s (22 atoms, 16 k-points, spin-polarised, light settings) on 4 vCPUs, summing to 3.4 min.", "r²SCAN single point, 11 runs (spin-polarised): from 8 s (22 atoms, 18 k-points, light settings) to 58 s (22 atoms, 96 k-points) on 16 vCPUs, summing to 4.3 min.", "r²SCAN relaxation (11 atoms, 45 k-points, spin-polarised, 7 steps): 45 s on 16 vCPUs (Intel Xeon).", "r²SCAN single point with band energies, 2 runs (11 atoms, 192 k-points, spin-polarised): 12 s (bands at 10 k-points) and 16 s (bands at 85 k-points) on 16 vCPUs (AMD EPYC).", "r²SCAN single point with band energies (11 atoms, 30 k-points, bands at 14 k-points, spin-polarised): 17 s on 4 vCPUs (AMD EPYC).", "r²SCAN+SOC single point with band energies, 2 runs (11 atoms, 30 k-points): 18 s (bands at 14 k-points) and 50 s (with a search for the band edges over many further k-points) on 16 vCPUs (AMD EPYC).", "Together these used 2.0 vCPU-hours."]}}